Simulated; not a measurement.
{"formula": "Li2CeAcSe4", "space_group": "P2/m", "property": "refractive index and optical absorption", "method": {"name": "r²SCAN+rVV10 by independent particles, moved to HSE06's gap, without excitons, local fields, phonons or spin–orbit coupling", "program": "dft", "known_error": "We have no test on magnets, and in our tests on 54 other crystals with direct gaps over 1.2 eV, it missed the refractive index measured below the gap by 3% on average."}, "notes": ["Spin–orbit coupling, which is left out, splits a partly filled f shell, and may change the gap and this spectrum markedly.", "The onsets share the error of HSE06's gap. We have no test on such magnets, and in our tests on 44 magnetic insulators of 3d metals HSE06 missed the measured gap by 0.7 eV on average.", "Coordinates of k are in the reciprocal axes of the conventional cell.", "The remaining notes are on the crystal's structure and ground state.", "r²SCAN leaves the 4f electron of trivalent Ce at the Fermi level, which can make an insulator a metal. A partly filled 4f shell has several states in r²SCAN, and a calculation can end in one that is up to 0.1 eV per atom above the lowest.", "r²SCAN+rVV10 can choose the wrong magnetic order, or give one to a crystal that really has none."], "caution": "Some of these results are doubtful; see the notes after them.", "structure": {"cell": {"a": 6.951, "b": 4.327, "c": 7.503, "beta": 111.12}, "sites": [["Li", "1a", 0, 0, 0], ["Li", "1f", 0, 0.5, 0.5], ["Ce", "1e", 0.5, 0.5, 0], ["Ac", "1g", 0.5, 0, 0.5], ["Se", "2m", 0.2382, 0, 0.7549], ["Se", "2n", 0.234, 0.5, 0.2347]], "relaxed_in": "r²SCAN+rVV10", "starting_structure": "a calculated one from the Alexandria database"}, "values": {"refractive_index_at_long_wavelengths": 2.27, "electronic_permittivity": 5.16, "refractive_index_at_589_nm": 2.36, "refractive_index_at_589_nm_by_polarisation": {"perpendicular to the bc plane": 2.31, "along b": 2.39, "along c": 2.39}, "birefringence_at_long_wavelengths": 0.075, "birefringence_at_589_nm": 0.086, "abbe_number": null, "onset_of_direct_absorption_at_1_per_μm_eV": 2.74, "onset_above_band_gap_eV": 0.29, "onset_of_direct_absorption_at_10_per_μm_eV": 4.46, "direct_absorption_at_589_nm_per_μm": 0, "efficiency_of_an_ideal_solar_cell_0.5_μm_thick_by_direct_absorption_percent": 5.3}, "ground_state": {"method": "r²SCAN+rVV10", "program": "dft", "energy_above_hull_meV_per_atom": 66, "magnetic_order": "ferromagnetic", "kind_of_order_is_decided_in_this_method": false}, "notes_on_the_results": {"notes": ["Every transition is moved up by 1.65 eV, which makes the least direct gap 2.50 eV, as in HSE06. The band gap in HSE06 is 2.45 eV, and without a phonon or the flip of a spin nothing is absorbed between the two.", "The transition across r²SCAN+rVV10's least direct gap, at the zone-boundary point k = (0.5, 0.5, −0.5), is weak: its Kane energy 2|p|²/m is 0.02 eV, as a mean over polarisations. The first transition at that point whose mean Kane energy is 1 eV or more lies 1.97 eV higher.", "Some polarisation reaches 1 per μm at 2.60 eV, but from 2.85 to 3.54 eV none does, and only at 4.15 eV do they all. The first polarisation lies at 38° from c and the last at 40° from c, 1° apart. In between, the strongest absorption falls back to 0.57 per μm, at 3.00 eV.", "Up to 10 eV, the mean ε₂, smoothed by 0.1 eV, has peaks of 6.8 at 5.5 eV and 9.6 at 7.7 eV.", "The mean index rises by 0.0903 from 656 to 486 nm, for an Abbe number of 15.1, which doesn't count, since the crystal absorbs at or near those wavelengths.", "Sunlight (AM1.5G) offers 6.9 mA/cm² above the band gap of 2.45 eV, of which a film 500 nm thick on a mirror, with no reflection at its front, absorbs 2.7 by direct transitions. With only the radiative loss of a perfect absorber with that gap, a film's efficiency would be 5.3%. That is as uncertain as the absorption near the edge.", "The shift exceeds the gap that it corrects, so the strength of the absorption near the edge is uncertain. Where that absorption is strong, the index is uncertain too, even at long wavelengths. In a magnet one shift for all transitions is crude, and those within an ion's own shell, which colour many such crystals, are missing. r²SCAN+rVV10 misplaces the f levels of Ce, so the transitions from or to them are unreliable.", "A weaker band lies below the main absorption, and the onset at 1 per μm may be either's.", "The remaining notes are on the crystal's structure and ground state.", "The magnetic order is undecided, since the lowest states are too close to rank with confidence.", "The magnetic order is in doubt, since the runs that ranked the orders may have filled the orbitals differently.", "Beside the open 4f shell of trivalent Ce, the gap in r²SCAN+rVV10 usually opens at the 4f levels, and one of this size was typically a third of HSE06's in our tests."]}, "run_times": {"this_property": ["HSE06 single point with band energies (8 atoms, 45 k-points, bands at 8 k-points, spin-polarised): 4.4 min on 16 vCPUs (AMD EPYC).", "r²SCAN+rVV10 single point with independent-particle optics, 2 runs (8 atoms, 200 k-points, spin-polarised): 2.0 min (1 k-point for the optics, 37 empty bands) and 9.8 min (63 empty bands, k·p interpolation between the k-points) on 16 vCPUs (Intel Xeon).", "Together these used 4.3 vCPU-hours."]}}